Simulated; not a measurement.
{"formula": "MgAuAl2", "space_group": "Cmcm", "property": "Mössbauer parameters", "of": {"nucleus": "197Au"}, "method": {"name": "r²SCAN", "program": "dft", "known_error": "Those of linear gold(I) were 11 to 38% too small, and those of square-planar gold(III) up to 1.9 mm/s off, most of all where the measured one is near zero."}, "notes": ["Spin–orbit coupling is left out, which can move the gradients at and beside Au. In our tests it moved some heavy elements' by next to nothing, and Bi's in Bi₂Se₃ by over half.", "The line was fitted to shifts from −1.47 to +2.45 mm/s, so one outside that range may be further off."], "values": {"sites": {"Au": {"isomer_shift_mm_per_s": null, "quadrupole_splitting_mm_per_s": 0.71, "Vzz_1e21_V_per_m2": 6.6, "asymmetry": 0.26, "Vzz_axis": "along b (towards a neighbouring Mg)"}}}, "structure": {"cell": {"a": 4.11, "b": 9.387, "c": 7.439}, "sites": [["Mg", "4c", 0, 0.0698, 0.25], ["Au", "4c", 0, 0.7832, 0.25], ["Al", "8f", 0, 0.36, 0.0514]], "relaxed_in": "r²SCAN", "starting_structure": "a calculated one from the Alexandria database"}, "ground_state": {"method": "r²SCAN", "program": "dft", "energy_above_hull_meV_per_atom": 0, "magnetic_order": "none"}, "notes_on_the_results": {"notes": ["The parameters are for atoms at rest. Velocities are for the γ ray of 77.3 keV. The splitting has the sign of eQVzz, for the ground level's tabulated quadrupole moment Q of +547 mb (Stone, IAEA, INDC(NDS)-0833, 2021).", "At Au the isomer shift comes out as +5.33 mm/s.", "By Löwdin's projections in the DFT code, Au's d orbitals hold 9.58 electrons, and dxy + dx²−y² − (dxz + dyz)/2 − dz² is −0.06, with z along the axis of Vzz. These counts move charge from anions to cations, so they compare only between sites with like neighbours, and to about 0.03 electron. A positive imbalance makes Vzz more positive, but uneven p orbitals, which aren't counted, often outweigh it.", "The isomer shift is against a source in Pt, from the density at the nucleus by a straight line that is fitted to the measured shifts of 12 sites. It misses those by nearly a fifth of their range, so the shift isn't given as a value."]}, "run_times": {"this_property": ["r²SCAN single point with electric field gradients (8 atoms, 2,880 k-points): 93 s on 4 vCPUs (Intel Xeon).", "r²SCAN single point with electric field gradients on a coarser k-mesh as a check (8 atoms, 1,512 k-points): 22 s on 4 vCPUs (Intel Xeon).", "r²SCAN single point (8 atoms, 800 k-points): 21 s on 4 vCPUs (AMD EPYC).", "Together these used 9.1 vCPU-minutes."]}}